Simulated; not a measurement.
{"formula": "CsAgO", "space_group": "I4/mmm", "property": "point defect", "of": {"defect": "interstitial Ag"}, "method": {"name": "r²SCAN+rVV10 supercell at one k-point, searched from several starting structures in PBEsol, relaxed in VASP, given its energies by single points in our DFT code, corrected for its size, and set against HSE06's band edges", "program": "VASP 6.6.1 for the supercells' structures, with our DFT code for their energies, our DFT code for the band edges and the permittivity, and pydefect 0.10.1 for the correction", "known_error": "This sort of defect wasn't checked systematically, but donors' levels deeper than 0.1 eV were 0.4 eV from measured ones on average, and anion vacancies' 0.6 eV; formation energies were 0.5 eV off for Schottky and Frenkel pairs, nearly all in halides, and a like calculation of neutral oxygen vacancies was 0.8 eV off. All those tests but the oxygen vacancies' had VASP's energies for the supercells, and not our DFT code's. The cells weren't relaxed again in our DFT code, which would usually change the energies only slightly. A capture's relaxation and emission peak are more sensitive to that."}, "notes": ["Charges from +3 to −1 were calculated, in a supercell of 48 atoms whose images lie 11.8 Å apart. There, at one mean-value k-point, away from Γ, VASP relaxed seven defect structures with PBEsol, and then, with r²SCAN+rVV10, the best at each charge that the defect held. A relaxation stops, often at its first step in the second functional, once it is predicted to gain under 4 meV more in the first or 8 meV in the second, and that gain is counted. One that runs out of steps may have up to 50 meV left. The size correction (after Kumagai and Oba) uses a static permittivity of 6.4 to 7.0 by axis.", "Where Ag has a partly filled d or f shell, its levels are less sure, since r²SCAN misplaces such a shell.", "O₂ is taken as no richer than at 1000 K and 1 bar, and all else is at 0 K.", "The remaining notes are on the crystal's structure and ground state.", "A measured crystal that otherwise matches it is reported with a distortion to a lower symmetry, which the calculated one lacks.", "r²SCAN+rVV10 puts Cu's and Ag's filled d levels too high, so such a compound's gap is typically 0.8 to 1.5 eV too narrow, and can close."], "caution": "The crystal's structure or ground state is in some doubt; see the notes after the results.", "structure": {"cell": {"a": 10.131, "c": 6.129}, "sites": [["Cs", "8i", 0.3036, 0, 0], ["Ag", "8h", 0.3572, 0.3572, 0], ["O", "8j", 0.2144, 0.5, 0]], "relaxed_in": "r²SCAN+rVV10", "starting_structure": "a measured one from the Crystallography Open Database"}, "values": {"host_band_gap_eV": 2.75, "stable_charges": [1, 0, -1], "transition_levels": [{"charges": "+1/0", "above_valence_band_eV": 0.73, "below_conduction_band_eV": 2.01}, {"charges": "0/-1", "above_valence_band_eV": 2.02, "below_conduction_band_eV": 0.73}], "formation_energy_with_fermi_level_at_valence_band_top_eV": {"+1": 0.94, "0": 1.68, "-1": 3.69}, "formation_energy_with_fermi_level_in_mid_gap_eV": 1.68, "growth_for_these_energies": {"favours_the_defect": "most", "chemical_potentials_from_elements_at_0_K_eV": {"Ag": 0.0}, "in_equilibrium_with": ["elemental Ag"]}, "opposite_growth": {"chemical_potentials_from_elements_at_0_K_eV": {"Ag": -0.14}, "in_equilibrium_with": ["O₂ gas at 1000 K and 1 bar", "solid Cs₃AgO₂ (structure by analogy)"], "adds_to_formation_energy_eV": 0.14}, "unpaired_electrons": {"+1": 0, "0": 1, "-1": 0}, "capture_of_a_carrier": {"charge_before": 1, "captures": "electron", "zero_phonon_line_eV": 2.01, "relaxation_energy_eV": 0.31, "mean_phonon_energy_meV": 30, "huang_rhys_factor": null, "classical_barrier_to_nonradiative_capture_eV": null, "emission_peak_if_radiative_eV": 1.7, "emission_width_at_300_K_eV": 0.32}}, "ground_state": {"method": "r²SCAN+rVV10", "program": "our DFT code", "energy_above_hull_meV_per_atom": 0, "magnetic_order": "none"}, "notes_on_the_results": {"notes": ["Aligned by the mean electrostatic potential, HSE06's valence-band top lies 0.71 eV below r²SCAN+rVV10's, and its conduction-band bottom 0.26 eV above r²SCAN+rVV10's, whose gap is 1.77 eV with the supercell's settings. Unless it is said below, a deep level stays put while those edges move, so its depth changes by that edge's shift.", "The formation energies and levels are from single points in our DFT code with r²SCAN+rVV10, at the same k-point, on the structures that VASP relaxed: the perfect cell's and the defect's at charges of +1, 0 and −1. The elements' energies are our DFT code's too, as the chemical potentials are. The structures, the spins, the orbitals that decide which states count and the relaxation that follows a capture are VASP's. So are r²SCAN's own gap and band edges above.", "At a charge of +1, it has 4 Ag at 2.69 Å and 4 Cs at 3.53 to 3.55 Å. At a charge of 0, with one unpaired electron and 44% of the atoms' spin on one Ag, it has 4 Ag at 2.79 Å and 4 Cs at 3.47 Å. At a charge of −1, it has 4 Ag at 2.90 Å and 4 Cs at 3.37 Å.", "At a charge of +1 the defect can capture an electron from the conduction-band bottom, which frees 2.01 eV. The atoms then move, by 2.6 amu^½ Å in mass-weighted distance, and give 0.31 eV to phonons, so the emission peaks at 1.70 eV. Of that relaxation, 0.21 eV is the correction for the cell's size, mostly for the ions' polarisation beyond it. The motion and its forces are only those within the cell. By the forces that set off that motion, the phonons' mean energy is 30 meV. That makes the band 0.23 eV wide at half its height in the cold, and 0.32 eV at 300 K. The classical barrier to capture and the Huang–Rhys factor are too sensitive to the small forces that were left on the initial structure to be given. Any error in HSE06's gap passes into these energies. Stiff modes rule the phonons' mean energy, so a Huang–Rhys factor made from it would be a lower bound. This isn't the light of a transition within Ag's own d or f shells, which wasn't calculated. In our tests in GaN, this method's emission peaks were 0.15 to 0.9 eV too low.", "Each charge's spin was chosen at a k-point that splits degenerate levels, and in PBEsol unless another came close there, so a higher one may be the true one. Only its likeliest places were calculated, so a lower one may have been missed. Only the nearest neighbours are listed, so longer bonds may be left out. HSE06 often makes so wide a gap too narrow, by a few tenths of an eV or, in the widest, by over 2 eV, so levels may lie further from one edge or both than is given, and one just inside the true gap may be missed. The edges' error also passes into the formation energies of charged states, and of those with a shallow or localised carrier.", "The remaining notes are on the crystal's structure and ground state.", "The crystal's relaxation began in space group I4/m with 12 atoms in the primitive cell, and ended within 0.03 Å of the higher symmetry of space group I4/mmm.", "Learned potentials relaxed some other structures of this formula and put them higher, and DFT didn't calculate them, so one may still be lower."]}, "run_times": {"this_property": ["Our DFT code, r²SCAN single point, 2 runs (12 atoms): 8 s (32 k-points) and 17 s (160 k-points) on 4 vCPUs (AMD EPYC).", "Our DFT code, r²SCAN single point with band energies, 2 runs (12 atoms, 32 k-points): 7 s (bands at 3 k-points) and 16 s (bands at 34 k-points) on 4 vCPUs (AMD EPYC).", "Our DFT code, HSE06 single point (12 atoms, 45 k-points): 41 s on 16 vCPUs (AMD EPYC).", "Our DFT code, r²SCAN single point with band energies (12 atoms, 81 k-points, bands at 4 k-points): 13 s on 4 vCPUs (AMD EPYC).", "Our DFT code, r²SCAN DFPT Γ-point phonons, permittivity and Born charges with their ground state (12 atoms, 45 k-points, further k-points of its own for the field's response): 34 s on 16 vCPUs (AMD EPYC).", "pydefect, finite-size charge corrections, 9 runs: 2 to 3 s each on 4 vCPUs, summing to 20 s.", "Our DFT code, r²SCAN+rVV10 single point, 4 runs (1 k-point): from 21 s (49 atoms, charged cell) to 1.9 min (49 atoms, spin-polarised) on 4 vCPUs (Intel Xeon), summing to 3.6 min.", "Our DFT code, r²SCAN+rVV10 single point with band energies (12 atoms, 81 k-points, bands at 4 k-points): 10 s on 4 vCPUs (Intel Xeon).", "Its runs, timed or not, include those on the perfect crystal, and any on an element, but not those behind its hull of competing phases."]}}